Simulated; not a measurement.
{"formula": "FeCoP4", "space_group": "P2/m", "property": "orbital make-up of the electronic states", "method": {"name": "r²SCAN, with Löwdin's projections of the states", "program": "our DFT code", "known_error": "In our tests on 61 crystals, our DFT code and VASP agreed within 0.05 eV on a centre and 1 point on a share nine times in ten, but another choice of orbitals often changes a share by 10 to 60% of itself, and typically moves a centre by 0.1 eV, or by 0.3 for an early metal's d and 0.7 for a metal's p."}, "notes": ["Our DFT code projects the states on free atoms' orbitals, made orthogonal by Löwdin's method, and our own script averages over energy, so counts and shares are approximate.", "A shell's centre is the mean energy of the middle 80% of its filled states, over all its element's atoms, and its marks are the means around their 10% and 90% points. Its count includes its share of the bonds, so a formally empty shell has one too.", "Energies are from the Fermi level, and states are counted down to −12 eV, or −17 for P 3p. A shell may have gaps between its marks, so its centre is a mean and needn't be a level. Weight in a distant band can pull a mark far out, and the centre too.", "Densities of states are of both spins, and are converged to about 5%, except beside narrow peaks and in dips. Those at the Fermi level are averaged over about 0.1 eV, so beside a steep edge they take in its tail.", "The rest of the states lies in shells that aren't named, such as most elements' outer s, or in no orbital, as between the atoms. Most metals' empty p shells aren't projected on, so their neighbours' counts and shares take in part of that weight.", "The remaining notes are on the crystal's structure and ground state.", "r²SCAN puts the magnetic metals Cr, Fe and Co too low in energy beside many of their compounds, so one that has been made can seem unstable, most of all where that element is among its competing phases.", "r²SCAN can give a metal moments that are too large, or that the real one lacks, and can choose the wrong order."], "caution": "The crystal's structure or ground state is in some doubt; see the notes after the results.", "structure": {"cell": {"a": 4.882, "b": 2.81, "c": 5.605, "beta": 89.94}, "sites": [["Fe", "1a", 0, 0, 0], ["Co", "1h", 0.5, 0.5, 0.5], ["P", "2m", 0.1711, 0, 0.6324], ["P", "2n", 0.3248, 0.5, 0.1267]], "relaxed_in": "r²SCAN", "starting_structure": "a guess, made by putting other elements into another crystal's structure, and relaxing or resizing it with learned potentials"}, "values": {"filled_shells": {"Fe 3d": {"electrons_per_atom": 7.0, "centre_eV": -2.26, "lower_mark_eV": -5.0, "upper_mark_eV": -0.9}, "Co 3d": {"electrons_per_atom": 7.9, "centre_eV": -2.82, "lower_mark_eV": -5.1, "upper_mark_eV": -1.6}, "P 3p": {"electrons_per_atom": 3.4, "centre_eV": -4.53, "lower_mark_eV": -9.4, "upper_mark_eV": -1.7}}, "states_at_the_fermi_level_per_eV_per_atom": 0.13, "mean_states_per_eV_per_atom_in_ranges_from_the_fermi_level": {"−1.5 to 0 eV": 0.47, "−0.3 to 0 eV": 0.18, "0 to 0.3 eV": 0.19, "0 to 1.5 eV": 0.3}, "shares_at_the_fermi_level_percent": {"Fe 3d": 39, "P 3p": 37, "Co 3d": 17, "the rest": 7}, "states_at_the_fermi_level_per_eV_per_atom_of_its_element": {"Fe 3d": 0.3, "Co 3d": 0.13, "P 3p": 0.071}}, "ground_state": {"method": "r²SCAN", "program": "our DFT code", "energy_above_hull_meV_per_atom": 33, "magnetic_order": "antiferromagnetic", "kind_of_order_is_decided_in_this_method": false}, "notes_on_the_results": {"notes": ["Within 1.5 eV of the Fermi level the density of states, per eV and atom and averaged over about 0.1 eV, is highest (1.08) at −1.30 eV. Within 1.5 eV of the Fermi level it is lowest (0.099) at −0.55 eV.", "The remaining notes are on the crystal's structure and ground state.", "The magnetic order is undecided, since the lowest states are too close to rank with confidence."]}, "run_times": {"this_property": ["Our DFT code, r²SCAN single point with density of states (12 atoms, 364 k-points, 1,932-point k-mesh for the density of states, spin-polarised): 53 s on 16 vCPUs (AMD EPYC)."]}}